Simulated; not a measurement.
{"formula": "Rb2Ce2PuS6", "space_group": "C2/m", "property": "magnetic ground state among collinear orders", "method": {"name": "r²SCAN+rVV10", "program": "dft", "known_error": "On compounds of Ce, Yb and the actinides in our tests, it told rightly whether a magnet has a net moment or is an antiferromagnet in 29 of 41, and gave moments to 30 of 43 that have no magnetic order."}, "notes": ["The moments are spins alone, and a site's is that within a sphere whose radius is about 0.4 of its atom's shortest bond.", "A label such as S1 counts that element's sites, in the structure's order.", "The values with spin–orbit coupling rest on a further run, with no atom moved and the spins started along c. All the others leave it out. A small change in Ce's spin doesn't show that the coupling matters little.", "The polarisation is averaged over about 0.1 eV.", "One compound that might be among its lowest competing phases, CePu₂S₅ (structure by analogy, space group Pna2_1, with 32 atoms in its primitive cell), went uncalculated, so the energy above the hull may be too low.", "r²SCAN leaves the 4f electron of trivalent Ce at the Fermi level, which can make an insulator a metal. A partly filled 4f shell has several states in r²SCAN, and a calculation can end in one that is up to 0.1 eV per atom above the lowest.", "A partly filled 5f shell has several states in r²SCAN, and a calculation can end in one that is up to 0.1 eV per atom above the lowest, with another gap and another ranking of the magnetic orders.", "The moments on plutonium are the spins alone, without the orbital moment, which opposes the spin and is usually as large or larger. The real moments on plutonium, and their order, may be quite different, or they may vanish. With five 5f electrons plutonium's real moment is about 1 μB at most, and with six it is zero, so a larger spin here doesn't mean a larger real moment.", "r²SCAN+rVV10 can give a metal moments that are too large, or that the real one lacks, and can choose the wrong order.", "The moment on Ce is the spin alone, without the orbital moment, which opposes the spin and is usually larger."], "caution": "Some of these results are doubtful; see the notes after them.", "values": {"magnetic_order": "ferromagnetic", "kind_of_order_is_decided_in_this_method": false, "net_moment_μB_per_formula_unit": 6.0, "magnetisation_T": 0.21, "site_moments_μB": {"Ce": 0.64, "Pu": 4.6, "S1": -0.05, "S2": -0.05}, "spin_polarisation_at_fermi_level_percent": 100, "whole_band_gap_of_the_insulating_spin_eV": 2.8, "with_spin_orbit": {"sizes_of_spin_moments_μB": {"Ce": 0.66, "Pu": 4.36}, "net_spin_moment_μB_per_formula_unit": 5.82}, "without_it_on_the_same_k_points": {"sizes_of_spin_moments_μB": {"Ce": 0.68, "Pu": 4.54}, "net_spin_moment_μB_per_formula_unit": 6.0}, "list_of_orders": [{"order": "spins opposed in none of the Pu–Pu pairs at 7.15 Å, none at 7.17 Å, none of the Ce–Pu pairs at 4.13 Å and all at 8.04 Å", "energy_meV_per_magnetic_atom": 0.0}, {"order": "parallel spins", "energy_meV_per_magnetic_atom": 0}, {"order": "spins opposed in all of the Pu–Pu pairs at 7.15 Å, half at 7.17 Å, half of the Ce–Pu pairs at 4.13 Å and half at 8.04 Å", "energy_meV_per_magnetic_atom": 2.3}, {"order": "Ce opposed to Pu (spins opposed in none of the Pu–Pu pairs at 7.15 Å, none at 7.17 Å, all of the Ce–Pu pairs at 4.13 Å and all at 8.04 Å)", "energy_meV_per_magnetic_atom": 12.2}]}, "structure": {"cell": {"a": 7.15, "b": 12.422, "c": 8.042, "beta": 107.28}, "sites": [["Rb", "4g", 0, 0.1668, 0], ["Ce", "4h", 0, 0.3341, 0.5], ["Pu", "2c", 0, 0, 0.5], ["S", "4i", 0.2664, 0, 0.3104], ["S", "8j", 0.2275, 0.1678, 0.6893]], "relaxed_in": "r²SCAN+rVV10", "starting_structure": "a calculated one from the Alexandria database"}, "ground_state": {"method": "r²SCAN+rVV10", "program": "dft", "energy_above_hull_meV_per_atom": 23}, "notes_on_the_results": {"notes": ["By their coarse meshes of k-points, the list's energies can be several meV off.", "The magnetic order is undecided, since the lowest states are too close to rank with confidence. One of them has opposed spins and no net moment, and the values are for another.", "This is the lowest state found from 12 collinear starts. The list's distances and energies, per Ce or Pu atom, are from rougher runs with fewer k-points, on the structure relaxed from parallel spins. With the full k-points, and relaxed only where that promised a gain, the best other state lies within 0.1 meV per Ce or Pu atom of it. The list leaves out further states, from +5.0 up.", "The ground state's Fermi level lies less than 0.1 eV below a gap of about 0.5 eV, with 1 hole between them for every 11 atoms. It is a half-metal, with its gap in the minority spin. r²SCAN puts the filled 5f levels of plutonium too high and the empty ones too low, which can close a gap, and then makes its magnetic order and spin polarisation unreliable."]}}